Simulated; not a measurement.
{"what": "The passage of one Ga atom through monolayer 1H-MoS₂ with two neighbouring S vacancies in the upper face.", "series": ["Metals through monolayer 1H-MoS₂ with two neighbouring S vacancies in the upper face (the metal changes)", "Ga through openings in monolayer 1H-MoS₂ (the opening changes)"], "method": "Plane-wave PAW DFT in our DFT code, with a smooth cutoff about 450 eV, Gaussian smearing of 0.01 eV, a dipole correction and a search for lower electronic states at each minimum and top. Structures, and every value that names no other method, are from r²SCAN+rVV10 on Γ alone, at its own lattice constant. The values of HSE06+rVV10, rev-vdW-DF2, RPBE are single points at those structures, and not their own minima or saddles. HSE06's rVV10 has our DFT code's own fitted damping. RPBE has no dispersion. Each value under energies includes the change that r²SCAN+rVV10 gave on a Γ-centred 3×3 k-mesh. The periodic cell is neutral, with one guest, and the sheet free-standing, with no substrate, metal film or field. Energies are static, with no zero-point or thermal terms, and with collinear spin and no spin–orbit coupling.", "search": "The learned potential PET-MAD-S 1.6 proposed the structures: it dropped the atom on up to ten spots of each face (or of one, where they're alike) and put it at 16 random places in the sheet, all within 2.3 Å of the defect's middle, and relaxed 14 ways through, of which 2 had their minima relaxed in DFT. The minima and tops given here were then relaxed in r²SCAN+rVV10, with every atom free and the cell fixed, the tops by a climbing elastic band. The atom was also dropped into the widest channel in r²SCAN+rVV10 itself. The path is the lowest over all those hops, which may be joined through copies by symmetry. Hops that looked far lower than the highest weren't climbed. No path was tried on which the atom stays behind in place of one of the sheet's, so a lower route may exist. The landings and the path were chosen on the coarser k-mesh. In choosing the deepest minimum, one more within 0.15 eV of the lowest was also compared on the finer one.", "lab_check": "The barriers are unchecked, as we found no measured one for a metal's passage through a known opening. Against related measurements, mostly on supported sheets or bulk crystals, r²SCAN+rVV10 missed two of our marks. Taking a top under the free atom's energy plus 0.3 eV as passable, it gave 4 of 5 reported outcomes (3 of them inferred with DFT's help), but not the only one that was blocked, Au at bilayer silica. For K on graphene it gave a binding 46% (0.46 eV) stronger, and a height just over 7% lower, than those on graphite, against marks of 25% and 7%. It met our marks on 6 bond lengths in graphene's holes (1.2% off on average; 4 are EXAFS fits of N-doped carbon powders) and on adatoms' sites and magnetism (5 of 6 right, but not Co's site).", "known_errors": "The search can miss a lower path or minimum. A second one, with other random starts and twice the effort, moved 5 of 58 random cases' barriers by over 0.1 eV: one down by 0.4 eV (53%), and four up by 8 to 14%. Another learned potential led DFT to a barrier over 0.1 eV lower in 2 of 27 (by 4 to 5%), and to such a deeper minimum in 1 of 28 (by 7% of its binding). Cells about twice as large moved 10 barriers by 0.05 eV on average (1.5% of their mean, but 45% of the smallest), and their binding energies by up to 7%, though the cases that depend most on the k-mesh weren't among them. In 4 cases VASP, on the same structures, differed by up to 0.02 eV in the barrier (at most 8%) and up to 0.13 eV in the binding energy (29% of that one).", "definitions": "A minimum counts if the guest has pulled none of the sheet's atoms from its place and lies within 3.1 Å of the defect's axis, or else only where no other was found. A landing is the lowest such one that an atom dropped from that side relaxed into, which can lie within the sheet, or at which the proposed paths stopped at over 2.1 Å from the middle on that side, if the way from there has the same top. A barrier is the path's top over that landing, so it leaves out the energy to get away again afterwards. The binding energy is the free atom's and the empty sheet's, less that of the deepest minimum that counts, which needn't lie on the path. A height is over the sheet's middle plane, as that lies about the atom. The solid metal is α-Ga.", "empty_sheet": {"cell": "Mo27S52", "unstrained_lattice_constant_A": 3.172, "faces_are_alike": false, "widest_straight_channel_radius_to_the_nuclei_A": 1.65, "cell_moment_muB": {"r²SCAN+rVV10": 0.0, "HSE06+rVV10": 0.0, "rev-vdW-DF2": 0.0, "RPBE": 0.0}, "highest_filled_and_lowest_empty_level_from_the_upper_vacuum_eV": {"r²SCAN+rVV10": [-6.02, -4.98], "HSE06+rVV10": [-6.29, -4.82]}, "about": "This is the lowest form that was found from starts near the plain cut. One whose atoms have hopped to other sites could be lower.", "largest_move_as_the_opening_relaxed_A": 0.29}, "free_atom_moment_muB": {"r²SCAN+rVV10": 1.0, "HSE06+rVV10": 1.0, "rev-vdW-DF2": 1.0, "RPBE": 1.0}, "energies": {"barrier_from_above_eV": {"r²SCAN+rVV10": 3.42, "HSE06+rVV10": 3.33, "rev-vdW-DF2": 3.69, "RPBE": 3.88}, "barrier_from_below_eV": {"r²SCAN+rVV10": 3.17, "HSE06+rVV10": 2.98, "rev-vdW-DF2": 3.44, "RPBE": 3.7}, "binding_energy_eV": {"r²SCAN+rVV10": 2.57, "HSE06+rVV10": 2.78, "rev-vdW-DF2": 2.47, "RPBE": 1.89}, "top_over_the_free_atom_eV": {"r²SCAN+rVV10": 0.85, "HSE06+rVV10": 0.55, "rev-vdW-DF2": 1.22, "RPBE": 1.99}, "deepest_minimum_over_the_solid_metal_eV": {"r²SCAN+rVV10": 0.47}, "top_over_the_solid_metal_eV": {"r²SCAN+rVV10": 3.88}, "deepest_minimum_over_an_adatom_on_the_perfect_sheet_eV": {"r²SCAN+rVV10": -1.15, "HSE06+rVV10": -1.27, "rev-vdW-DF2": -1.15, "RPBE": -1.13}, "top_over_an_adatom_on_the_perfect_sheet_eV": {"r²SCAN+rVV10": 2.27, "HSE06+rVV10": 2.06, "rev-vdW-DF2": 2.54, "RPBE": 2.75}}, "agreement": {"barrier_from_above": "The 4 functionals span 0.55 eV (16% of r²SCAN+rVV10's value), and agree on the sign.", "binding_energy": "The 4 functionals span 0.89 eV (35% of r²SCAN+rVV10's value), and agree on the sign.", "top_over_the_free_atom": "The 4 functionals span 1.44 eV (169% of r²SCAN+rVV10's value), and agree on the sign."}, "rates": {"about": "log₁₀ of the passages a second of an atom at the upper landing, by Arrhenius's law with an assumed, and not calculated, attempt frequency of 10¹³ per second. It leaves out getting away on the far side, and the atom's leaving by easier ways.", "at_100_C": {"r²SCAN+rVV10": -33.2, "HSE06+rVV10": -32.0, "rev-vdW-DF2": -36.8, "RPBE": -39.4, "spread_in_decades": 7.4}, "at_400_C": {"r²SCAN+rVV10": -12.6, "HSE06+rVV10": -11.9, "rev-vdW-DF2": -14.6, "RPBE": -16.0, "spread_in_decades": 4.1}}, "landing_from_above": {"height_A": 2.65, "nearest_neighbours_A": {"S": [2.91, 3.05, 3.11], "Mo": [3.12, 3.18]}, "guest_hirshfeld_moment_muB": 0.03, "guest_bader_charge_e": 0.44, "largest_move_of_a_sheet_atom_A": 0.08, "cell_moment_muB": {"r²SCAN+rVV10": 1.0, "HSE06+rVV10": 1.0, "rev-vdW-DF2": 1.0, "RPBE": 1.0}, "highest_filled_and_lowest_empty_level_from_the_upper_vacuum_eV": {"r²SCAN+rVV10": [-5.39, -4.91], "HSE06+rVV10": [-5.72, -4.74]}}, "landing_from_below": {"height_A": -3.43, "nearest_neighbours_A": {"S": [2.62, 2.62, 2.68]}, "guest_hirshfeld_moment_muB": 0.0, "guest_bader_charge_e": 0.67, "largest_move_of_a_sheet_atom_A": 0.08, "cell_moment_muB": {"r²SCAN+rVV10": 1.0, "HSE06+rVV10": 1.0, "rev-vdW-DF2": 1.0, "RPBE": 1.0}, "highest_filled_and_lowest_empty_level_from_the_upper_vacuum_eV": {"r²SCAN+rVV10": [-5.37, -4.96], "HSE06+rVV10": [-5.69, -4.82]}}, "top_of_the_path": {"height_A": 0.13, "nearest_neighbours_A": {"S": [2.35], "Mo": [2.41, 2.42, 2.68, 2.8]}, "guest_hirshfeld_moment_muB": 0.04, "guest_bader_charge_e": 0.32, "sheet_bonds_opened": ["Mo–S from 2.35 to 4.16 Å", "Mo–S from 2.37 to 2.89 Å"], "sheet_bonds_made": ["Mo–S from 3.99 to 2.58 Å"], "largest_move_of_a_sheet_atom_A": 1.53, "cell_moment_muB": {"r²SCAN+rVV10": 1.0, "HSE06+rVV10": 1.0, "rev-vdW-DF2": 1.0, "RPBE": 1.0}, "highest_filled_and_lowest_empty_level_from_the_upper_vacuum_eV": {"r²SCAN+rVV10": [-5.41, -5.08], "HSE06+rVV10": [-5.8, -4.94]}, "energy_of_bending_the_sheet_alone_eV": 4.98}, "path": {"about": "From above to below, in r²SCAN+rVV10, without the finer mesh. Energies count from the landing from above, and the images' include the smearing's entropy.", "steps": [{"minimum_eV": 0.0, "height_A": 2.65, "nearest_neighbours_A": {"S": [2.91, 3.05, 3.11], "Mo": [3.12, 3.18]}}, {"hop": "climbed", "top_eV": 3.38, "images_height_A": [2.65, 1.55, 1.08, 0.13, -0.51, -1.02, -1.81, -2.63, -3.43], "images_eV": [0.0, 0.43, 2.74, 3.38, 2.8, 2.87, 3.11, 2.37, 0.25], "images_cell_moment_muB": [1.0, 1.0, 1.0, 1.0, 1.0, 1.0, 1.0, 1.0, 1.0], "its_dips_relaxed": [{"minimum_eV": 2.62, "height_A": -1.06, "nearest_neighbours_A": {"S": [2.17, 2.21], "Mo": [2.47, 2.73, 2.86]}}]}, {"minimum_eV": 0.25, "height_A": -3.43, "nearest_neighbours_A": {"S": [2.62, 2.62, 2.68]}}], "crosses_this_far_from_the_axis_A": 1.4}, "structures": {"about": "Cartesian positions in Å, from r²SCAN+rVV10, of the guest and of 24 of the sheet's atoms about its way.", "cell": [[14.276, 8.242, 0.0], [-14.276, 8.242, 0.0], [0.0, 0.0, 17.0]], "empty": ["Mo 2.29 -0.49 -0.14", "S 3.82 -1.36 1.50", "S 3.97 -1.36 -1.61", "S -3.85 1.38 1.53", "S -3.96 1.39 -1.58", "Mo -0.72 -0.41 -0.17", "S 0.77 -1.40 -1.71", "Mo -2.32 2.27 -0.09", "S -0.82 1.36 -1.71", "S -2.33 4.05 1.52", "S -2.41 4.12 -1.60", "Mo 0.72 2.22 -0.14", "S 2.13 1.23 1.49", "S 2.38 1.37 -1.64", "Mo -0.80 5.00 -0.04", "S 0.73 3.99 1.50", "S 0.81 4.11 -1.61", "Mo -2.32 -3.16 -0.01", "S -0.73 -4.03 1.53", "S -0.78 -4.13 -1.58", "Mo 0.80 -3.15 -0.09", "Mo -3.89 -0.43 -0.01", "S -2.17 -1.25 1.49", "S -2.34 -1.35 -1.62"], "landing_from_above": ["Ga -0.73 1.67 2.52", "Mo 2.31 -0.50 -0.14", "S 3.84 -1.37 1.49", "S 3.98 -1.37 -1.61", "S -3.88 1.39 1.53", "S -4.00 1.37 -1.60", "Mo -0.70 -0.40 -0.15", "S 0.77 -1.39 -1.70", "Mo -2.38 2.29 -0.12", "S -0.84 1.37 -1.70", "S -2.35 4.05 1.52", "S -2.40 4.16 -1.61", "Mo 0.77 2.18 -0.17", "S 2.18 1.22 1.50", "S 2.41 1.36 -1.66", "Mo -0.81 5.01 -0.03", "S 0.73 3.96 1.48", "S 0.80 4.13 -1.61", "Mo -2.32 -3.15 0.00", "S -0.72 -4.02 1.54", "S -0.77 -4.12 -1.57", "Mo 0.81 -3.14 -0.08", "Mo -3.90 -0.43 -0.01", "S -2.17 -1.25 1.50", "S -2.34 -1.34 -1.60"], "landing_from_below": ["Ga -0.78 -0.45 -3.58", "Mo 2.32 -0.42 -0.17", "S 3.82 -1.34 1.48", "S 3.99 -1.36 -1.61", "S -3.86 1.37 1.53", "S -3.98 1.40 -1.59", "Mo -0.77 -0.45 -0.19", "S 0.81 -1.39 -1.71", "Mo -2.35 2.24 -0.10", "S -0.80 1.39 -1.71", "S -2.33 4.02 1.52", "S -2.40 4.12 -1.59", "Mo 0.79 2.22 -0.17", "S 2.19 1.26 1.49", "S 2.43 1.40 -1.67", "Mo -0.80 4.99 -0.03", "S 0.75 3.98 1.48", "S 0.81 4.14 -1.61", "Mo -2.33 -3.18 -0.02", "S -0.74 -4.03 1.53", "S -0.79 -4.15 -1.59", "Mo 0.77 -3.16 -0.10", "Mo -3.91 -0.43 -0.02", "S -2.19 -1.27 1.49", "S -2.38 -1.38 -1.65"], "top_of_the_path": ["Ga -1.29 0.51 0.17", "Mo 2.39 -0.56 -0.07", "S 3.89 -1.45 1.51", "S 3.99 -1.37 -1.63", "S -3.95 1.54 1.51", "S -4.07 1.40 -1.63", "Mo -0.13 -1.54 0.68", "S 0.81 -1.50 -1.49", "Mo -2.54 2.55 -0.20", "S -0.92 1.68 -1.83", "S -2.41 4.19 1.50", "S -2.47 4.34 -1.71", "Mo 0.67 2.31 -0.13", "S 2.16 1.27 1.48", "S 2.32 1.34 -1.59", "Mo -0.83 5.07 -0.06", "S 0.68 4.04 1.50", "S 0.79 4.15 -1.60", "Mo -2.41 -3.19 0.08", "S -0.63 -3.91 1.56", "S -0.85 -4.17 -1.61", "Mo 1.01 -3.48 -0.26", "Mo -3.95 -0.34 0.06", "S -2.40 -1.36 1.74", "S -2.19 -1.30 -1.32"]}, "run_times": ["relaxation with r²SCAN+rVV10 in our DFT code (3 atoms): 6 s on 8 vCPUs (AMD EPYC).", "starting structures, relaxed by the learned potential PET-MAD-S 1.6 (79 atoms): 52 s on 4 vCPUs (AMD EPYC).", "r²SCAN+rVV10 relaxations in our DFT code, with searches for lower electronic states, 32 runs (79 to 80 atoms): 93 to 571 s each on 16 vCPUs (AMD EPYC, AMD EPYC 9755, Intel Xeon).", "a search for resting places and paths, by the learned potential PET-MAD-S 1.6 (80 atoms): 1,089 s on 8 vCPUs (AMD EPYC).", "r²SCAN+rVV10 climbing elastic band in our DFT code, with a search for lower electronic states at its top, 3 runs (80 atoms): 1,901 to 2,772 s each on 16 vCPUs (AMD EPYC, Intel Xeon).", "single points in our DFT code, with searches for lower electronic states, by r²SCAN+rVV10, rev-vdW-DF2, RPBE, 6 runs (1 to 80 atoms): 367 to 1,992 s each on 16 vCPUs (AMD EPYC, Intel Xeon, Intel Xeon Platinum 8259CL).", "HSE06+rVV10 single point in our DFT code, started from r²SCAN+rVV10's, with searches for lower electronic states, 3 runs (80 atoms): 38 to 84 s each on one H100.", "single points in our DFT code, with searches for lower electronic states, by r²SCAN+rVV10 (79 atoms): 882 s on 16 vCPUs (Intel Xeon).", "HSE06+rVV10 single point in our DFT code, started from r²SCAN+rVV10's, with searches for lower electronic states, 2 runs (1 to 79 atoms): 31 to 32 s each on one H200.", "r²SCAN+rVV10 relaxation of the solid metal in our DFT code (4 atoms): 25 s on 8 vCPUs (AMD EPYC)."]}